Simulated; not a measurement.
{"formula": "Ca2RuO4", "space_group": "P2_1/c", "property": "surface energy and work function", "of": {"face": "(1 0 0)", "termination": "O, with Ca at 0.18 Å beneath it as cut"}, "method": {"name": "r²SCAN on a slab", "program": "dft", "known_error": "In our r²SCAN tests on four faces of Fe and Ni, work functions were 0.25 to 1.0 eV too low, and Fe's mean surface energy matched measurement; other magnets' are untested."}, "notes": ["The slab was started in the crystal's magnetic order, and no other was tried at the face.", "The surface stress is rough: in our test on one face of a metal, it went from 0.8 to 1.9 N/m with the mesh and the thickness.", "The moments are sizes, for each element's outermost atoms, however deep those lie. Each is within a sphere whose radius is about 0.4 of its atom's shortest bond, so a change in that bond at the face changes the value by that alone.", "The cut breaks 13.8 Ca–O (2.26 Å) bonds per nm², for the two new faces together.", "The slab is bare and stoichiometric. A learned potential (PET-OMat) chose its cut and starting positions, from which r²SCAN relaxed it. A reconstruction may have been missed, and no other thickness was tried.", "The remaining notes are on the crystal's structure and ground state.", "Without a U, r²SCAN can turn an insulating oxide or halide with moments into a metal.", "r²SCAN can give a metal moments that are too large, or that the real one lacks, and can choose the wrong order."], "caution": "The crystal's structure or ground state is in some doubt; see the notes after the results.", "values": {"surface_energy_J_per_m2": 0.93, "work_function_eV": 2.64, "tensile_surface_stress_averaged_over_directions_N_per_m": 0.7, "outer_atoms_move_out_from_slab_middle_A": {"O": -0.02}, "moment_within_spheres_of_topmost_atoms_μB": {"Ru": 1.12}, "their_moment_within_spheres_in_the_crystal_μB": {"Ru": 1.12}}, "structure": {"cell": {"a": 6.587, "b": 5.392, "c": 5.359, "beta": 112.57}, "sites": [["Ca", "4e", 0.3018, 0.0145, 0.6794], ["Ru", "2a", 0, 0, 0], ["O", "4e", 0.04, 0.6962, 0.8229], ["O", "4e", 0.3313, 0.0541, 0.1442]], "relaxed_in": "r²SCAN", "starting_structure": "a calculated one from the Materials Project", "slab": {"atoms": 112, "thickness_A": 12.2, "surface_cell": {"a": 7.6, "b": 15.21, "gamma": 89.6}}}, "ground_state": {"method": "r²SCAN", "program": "dft", "energy_above_hull_meV_per_atom": 24, "magnetic_order": "ferromagnetic"}, "notes_on_the_results": {"notes": ["The remaining notes are on the crystal's structure and ground state.", "The crystal's relaxation began in space group Cmce with 14 atoms in the primitive cell, and didn't keep that symmetry.", "The gap depends on the magnetic order: on the k-points of the final runs in r²SCAN, an order with opposed spins at +6.4 meV per Ru has a gap of about 0.6 eV, where the given order has none.", "The ground state leaves out spin–orbit coupling, which is strong on Ru, and can change or remove the moments, and with them the order and any gap."]}, "run_times": {"this_property": ["The learned potential PET-OMat, first guess at the structure, which DFT may not use (56 atoms): 6 s on 4 vCPUs (AMD EPYC).", "The learned potential PET-OMat, screening and relaxations of candidate slabs, 5 runs: from 14 s (at most 96 atoms) to 4.0 min (at most 163 atoms, 3 faces) on 16 vCPUs (AMD EPYC), summing to 9.6 min.", "r²SCAN relaxation in a fixed cell, 4 runs (spin-polarised, cell with vacuum): from 3.0 min (56 atoms, 30 k-points, 8 steps) to 8.5 min (112 atoms, 12 k-points, 6 steps) on 16 vCPUs (AMD EPYC), summing to 24 min.", "r²SCAN single point, 5 runs (spin-polarised): from 3.5 min (56 atoms, 72 k-points, cell with vacuum) to 8.0 min (56 atoms, 360 k-points) on 16 vCPUs (AMD EPYC), summing to 24 min.", "r²SCAN single point (112 atoms, 27 k-points, spin-polarised, cell with vacuum): 5.4 min on 32 vCPUs (AMD EPYC).", "Together these used 18 vCPU-hours.", "These runs were for 3 cuts of its faces together."]}}